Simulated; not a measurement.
{"formula": "CaY2Cu2", "space_group": "P4/mbm", "property": "optical response and colour of a metal", "method": {"name": "r²SCAN", "program": "dft", "known_error": "In our tests on 21 metals, its reflectance near 633 nm missed the measured one by 4 percentage points in the median, but by 19 to 28 in copper, TiN and AuAl₂, and in an earlier test by 38 in VN."}, "notes": ["The spectrum is that of independent particles, without local fields or spin–orbit coupling. The free electrons' damping isn't calculated, but taken as 0.1 eV. The transitions between bands are smeared by 0.1 eV, and their lifetimes, which would smooth peaks and dips, are left out.", "A reflectance is a flat surface's at normal incidence, and the colour is that of its mirror reflection in daylight. They and ε are means over polarisations. The film is free-standing and has that mean ε, and the sunlight is AM1.5G. The sphere is far smaller than the wavelength, and a value for a range is a mean over photon energy.", "r²SCAN puts the filled d bands of Cu too high, so any transitions from them begin too low, in a true metal by some tenths of an eV.", "The lowest plasmon is taken as the first energy at which ε₁ rises through zero with an ε₂ under 2, or under 5 if that zero is sharp. The strongest peak of energy loss can lie far higher. Over 8 eV ε₁ often grazes zero, so the plasmon can be many eV wide, and another zero could have counted. Its energy hasn't been tested against measurement."], "values": {"unscreened_plasma_energy_of_free_electrons_eV": 2.59, "least_unscreened_plasma_energy_over_polarisations_eV": 2.39, "polarisation_of_plasmon_and_onset": "along c", "lowest_plasmon_eV": 12.02, "interband_onset_eV": null, "reflectance_percent": {"450 nm": 44, "550 nm": 62, "633 nm": 66, "650 nm": 67}, "permittivity_at_633_nm": {"ε1": -9.0, "ε2": 9.8}, "interband_ε2": {"0.5 eV": 110, "0.75 eV": 52, "1 eV": 37, "1.25 eV": 24, "1.5 eV": 18, "2 eV": 9.2, "3 eV": 5.3, "5 eV": 5.6}, "plasmonic_quality_−ε1/ε2_at_633_nm": 0.92, "colour_CIELAB": {"L*": 82, "a*": -2, "b*": 16, "C*": 16}, "sunlight_absorbed_by_an_opaque_piece_percent": 36, "daylight_through_a_10_nm_film_percent": 45, "width_of_hyperbolic_range_eV": 0.0, "absorption_of_a_small_sphere_in_water_um2_per_um3": {"400 to 700 nm": 36, "700 to 1350 nm": 5.6}, "mean_interband_ε2_from_800_to_2500_nm": 42}, "structure": {"cell": {"a": 7.938, "c": 3.852}, "sites": [["Ca", "2a", 0, 0, 0], ["Y", "4h", 0.1576, 0.6576, 0.5], ["Cu", "4g", 0.3804, 0.8804, 0]], "relaxed_in": "r²SCAN", "starting_structure": "a calculated one from the Alexandria database"}, "ground_state": {"method": "r²SCAN", "program": "dft", "energy_above_hull_meV_per_atom": 102, "magnetic_order": "none"}, "notes_on_the_results": {"notes": ["The free electrons' plasma energy is 2.59 eV (2.4 across c and 2.9 along c). The plasmon is given for light polarised along c, where the crystal conducts best. That polarisation's ε₁ first rises through zero at 3.28 eV, but with an ε₂ of 5.2 that is too damped to count as a plasmon. The lowest zero that is sharp, or has little loss, is the plasmon at 12.02 eV. By axis, the lowest plasmons are: 6.13 eV (a zero at 3.18 eV is too damped) across c and none under 8 eV (a zero at 3.28 eV is too damped) along c.", "Up to 8 eV, the mean ε₂ of the transitions between bands has local peaks of 7.0 at 3.6 eV and 3.9 at 6.4 eV. For light polarised along c, the ε₂ of the transitions between bands is already over 1 at 0.3 eV, the lowest energy that is looked at, so no onset is given. A clear window, in which it stays under 1 just above the plasmon, is looked for only where the plasmon lies under 5 eV.", "At 633 nm, depending on the polarisation, it reflects 63% across c and 72% along c, a contrast of 9 points.", "Between 0.5 and 5 eV, a small sphere of it in water absorbs with its most prominent peak at 2.84 eV, where its cross-section for each volume is 52 μm² per μm³ and ε is −2.2 + 4.1i for the polarisation that absorbs most. By 5 eV that cross-section has risen further, to 84. The sphere's plasmon needs ε₁ near −3.5 and a small ε₂.", "From 3.82 eV to 4.08 eV, ε₁ is negative for one polarisation and positive for another, and that is the widest of several such stretches. But to count as hyperbolic it has to be larger in size than ε₂ in both, and no such range is 0.05 eV wide. Within that stretch it comes nearest at 3.96 eV, where ε is 0.43 + 6.2i across c and −0.69 + 4.8i along c."]}, "run_times": {"this_property": ["r²SCAN single point with independent-particle optics (10 atoms, 252 k-points, 63-point k-mesh for the optics, 170 bands, k·p interpolation between the k-points): 91 s on 4 vCPUs (Intel Xeon)."]}}